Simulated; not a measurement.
{"formula": "BaMn2(PO4)2", "space_group": "I4_1/acd", "property": "Bader charges", "method": {"name": "r²SCAN+U (U = 1.7 eV on Mn), with Bader's analysis of the density", "program": "our DFT code", "known_error": "In our tests on over 100 crystals, our DFT code's and VASP's mean charges of an element differed by 0.01 e in the median, and by about 0.3 e at most, in perchlorates, where our DFT code's match a calculation with all the electrons."}, "notes": ["A Bader charge is not an oxidation state: in a salt it's usually smaller, and in an alloy it also counts how the atoms share the space.", "Our own script averages the atoms' charges, and gives any maximum of the density on a bond between two like atoms of a non-metal or metalloid to those atoms.", "The remaining notes are on the crystal's structure and ground state.", "In our tests on oxides of divalent Mn or Ni, the gap in r²SCAN with a U was mostly too narrow, by up to 1.8 eV.", "r²SCAN+U can choose the wrong magnetic order, or give one to a crystal that really has none."], "structure": {"origin_choice": 2, "cell": {"a": 12.261, "c": 8.467}, "sites": [["Ba", "8a", 0, 0.25, 0.375], ["Mn", "16f", 0.1713, 0.4213, 0.125], ["P", "16e", 0.0737, 0, 0.25], ["O", "32g", -0.0002, 0.0819, 0.1625], ["O", "32g", 0.1463, 0.0652, 0.3671]], "relaxed_in": "r²SCAN+U (U = 1.7 eV on Mn)", "starting_structure": "a calculated one from the Open Quantum Materials Database"}, "values": {"mean_charges_e": {"Ba": 1.67, "Mn": 1.58, "P": 3.86, "O": -1.57}, "mean_basin_volumes_Å3": {"Ba": 22.6, "Mn": 9.7, "P": 2.8, "O": 13.9}}, "ground_state": {"method": "r²SCAN+U", "program": "our DFT code", "energy_above_hull_meV_per_atom": 0, "magnetic_order": "antiferromagnetic"}, "run_times": {"this_property": ["Our DFT code, r²SCAN+U single point with Bader charges (52 atoms, 81 k-points, spin-polarised): 2.5 min on 16 vCPUs (Intel Xeon)."]}}